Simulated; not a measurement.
{"formula": "La8Sb4AsTe3", "space_group": "R-3m", "property": "Mössbauer parameters", "of": {"nucleus": "121Sb"}, "method": {"name": "r²SCAN+rVV10", "program": "dft", "known_error": "In our tests its isomer shifts missed 16 measured ones by 0.5 mm/s on average, and its quadrupole couplings missed 83 measured ones of various elements, three of them Sb's, by 10% in the median."}, "notes": ["The parameters are for atoms at rest. Velocities are for the γ ray of 37.13 keV. The coupling is eQVzz, for the ground level's tabulated quadrupole moment Q of −543 mb (Stone, IAEA, INDC(NDS)-0833, 2021). A site's number counts its element's sites in the structure's order.", "The isomer shift is against InSb, from the density at the nucleus by a straight line that is fitted to the measured shifts of 16 sites. In our tests that line put InSb itself at +0.47 mm/s, and not at zero. How well it ranks similar crystals hasn't been tested.", "Spin–orbit coupling is left out, which can move the gradients at and beside Sb and Te. In our tests it moved some heavy elements' by next to nothing, and Bi's in Bi₂Se₃ by over half."], "caution": "Some of these results are doubtful; see the notes after them.", "structure": {"cell": {"a": 9.149, "c": 22.332}, "sites": [["La", "6c", 0, 0, 0.2527], ["La", "18h", 0.1611, 0.8389, 0.5831], ["Sb", "3a", 0, 0, 0], ["Sb", "9e", 0.5, 0, 0], ["As", "3b", 0, 0, 0.5], ["Te", "9d", 0.5, 0, 0.5]], "relaxed_in": "r²SCAN+rVV10", "starting_structure": "a calculated one from the Alexandria database"}, "values": {"sites": {"Sb1": {"isomer_shift_mm_per_s": 1.11, "quadrupole_coupling_mm_per_s": -0.71, "Vzz_1e21_V_per_m2": 1.63, "asymmetry": 0, "Vzz_axis": "along c"}, "Sb2": {"isomer_shift_mm_per_s": 1.18, "quadrupole_coupling_mm_per_s": -0.64, "Vzz_1e21_V_per_m2": 1.46, "asymmetry": 0.21, "Vzz_axis": "at 35° to its shortest bond (to La)"}}, "mean_isomer_shift_mm_per_s": 1.16}, "ground_state": {"method": "r²SCAN+rVV10", "program": "dft", "energy_above_hull_meV_per_atom": 18, "magnetic_order": "none"}, "notes_on_the_results": {"notes": ["At Sb2, a coarser mesh of k-points changes the quadrupole coupling by 0.05 mm/s.", "By Löwdin's projections, Sb1's valence shell holds 1.57 s and 3.94 p electrons, of which the p orbital along the axis of Vzz holds 1.32 electrons, and the two across it 1.31 each on average; Sb2's valence shell holds 1.51 s and 3.88 p electrons, of which the p orbital along the axis of Vzz holds 1.30 electrons, and the two across it 1.29 each on average. These counts move charge from anions to cations, so they compare only between sites with like neighbours, and to about 0.03 electron. In our tests an imbalance of under 0.2 electron followed the gradient poorly. In a few test crystals an s electron was worth about −19 mm/s of shift, and a p electron +1."]}, "run_times": {"this_property": ["r²SCAN+rVV10 single point with electric field gradients, 2 runs (16 atoms): 17 s (7×7×7 k-mesh) and 18 s (6×6×6 k-mesh) on 16 vCPUs (AMD EPYC).", "r²SCAN+rVV10 single point (16 atoms, 432 k-points): 30 s on 16 vCPUs (AMD EPYC).", "Together these used 17 vCPU-minutes."]}}